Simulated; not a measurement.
{"formula": "Zr2FeSb", "space_group": "P2_1/m", "property": "magnetic ground state among collinear orders", "method": {"name": "r²SCAN", "program": "dft", "known_error": "On metals of V to Ni other than oxides and halides in our tests, it told rightly whether a magnet has a net moment or is an antiferromagnet in 82 of 96, made strong magnets' net moments 14% too large on average, and gave moments to 13 of 22 that have no magnetic order. Its competing phases and elements may have used any of our builds. Put on one zero, their energies agreed within 0.13 meV per atom in nine of ten, but about one magnetic run in fifty ended in another state."}, "notes": ["The moments are spins alone, and a site's is that within a sphere whose radius is about 0.4 of its atom's shortest bond.", "A label such as Zr1 counts that element's sites, in the structure's order.", "The values with spin–orbit coupling rest on a further run, with no atom moved and the spins started along c. All the others leave it out.", "r²SCAN puts the magnetic metals Cr, Fe and Co too low in energy beside many of their compounds, so one that has been made can seem unstable, most of all where that element is among its competing phases.", "Plain r²SCAN's moments in the antiferromagnetic metals that we tested were about right where the measured ones are large, but 1 to 2 μB too high where those are about 2 μB or less. Plain r²SCAN also gives moments, small or large, to many metals that have no magnetic order."], "caution": "Some of these results are doubtful; see the notes after them.", "values": {"magnetic_order": "antiferromagnetic", "kind_of_order_is_decided_in_this_method": true, "net_moment_μB_per_formula_unit": 0.0, "site_moments_μB": {"Zr1": [0.19, -0.19], "Zr2": [0.07, -0.07], "Fe": [2.23, -2.23]}, "with_spin_orbit": {"sizes_of_spin_moments_μB": {"Zr": {"from": 0.07, "to": 0.19}, "Fe": 2.22}}, "without_it_on_the_same_k_points": {"sizes_of_spin_moments_μB": {"Zr": {"from": 0.07, "to": 0.19}, "Fe": 2.23}}, "list_of_orders": [{"order": "the ground state's order (spins opposed in none of the Fe–Fe pairs at 3.84 Å, all at 4.35 Å, all at 4.73 Å and none at 4.97 Å)", "energy_meV_per_magnetic_atom": -34}, {"order": "spins opposed in none of the Fe–Fe pairs at 3.84 Å, all at 4.35 Å, none at 4.73 Å and all at 4.97 Å", "energy_meV_per_magnetic_atom": -29}, {"order": "spins opposed in none of the Fe–Fe pairs at 3.84 Å, all at 4.35 Å, all at 4.73 Å and all at 4.97 Å", "energy_meV_per_magnetic_atom": -29}, {"order": "spins opposed in none of the Fe–Fe pairs at 3.84 Å, all at 4.35 Å, none at 4.73 Å and none at 4.97 Å", "energy_meV_per_magnetic_atom": -28}, {"order": "parallel spins", "energy_meV_per_magnetic_atom": 0}, {"order": "spins opposed in all of the Fe–Fe pairs at 3.84 Å, half at 4.35 Å, half at 4.73 Å and half at 4.97 Å", "energy_meV_per_magnetic_atom": 14.8}]}, "structure": {"cell": {"a": 5.711, "b": 3.861, "c": 7.844, "beta": 109.74}, "sites": [["Zr", "2e", 0.179, 0.25, 0.4066], ["Zr", "2e", 0.7539, 0.25, 0.9437], ["Fe", "2e", 0.1167, 0.25, 0.79], ["Sb", "2e", 0.6201, 0.25, 0.2871]], "relaxed_in": "r²SCAN", "starting_structure": "a calculated one from the Alexandria database"}, "ground_state": {"method": "r²SCAN", "program": "dft", "energy_above_hull_meV_per_atom": 139}, "notes_on_the_results": {"notes": ["By their coarse meshes of k-points, the list's energies can be several meV off.", "Spins are parallel out to 3.86 Å, and opposed in all of the Fe–Fe pairs at 4.40 Å and in all at 4.70 Å. The spins form alternating (1 0 −2) layers, 3.7 Å apart.", "This is the lowest state found from 17 collinear starts. The list's distances and energies, per Fe, are from rougher runs with fewer k-points, on the structure relaxed from parallel spins. With the two compared states relaxed and with the full k-points, this state lies 39 meV per Fe below parallel spins. The list leaves out further states, from −20 up."]}}